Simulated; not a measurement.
{"formula": "GdI3·9H2O", "space_group": "Pmmn", "property": "effective masses", "method": {"name": "r²SCAN+rVV10 without spin–orbit coupling or phonons, as the bare bands' conductivity masses, averaged over each edge's carriers at 300 K", "program": "The DFT code and BoltzTraP2 26.3.1"}, "notes": ["A carrier's mass is the harmonic mean over directions.", "The distance to the next band is the least at one k-point, among the states within 0.1 eV of the edge.", "A density-of-states mass is that of one band with both spins which would hold as many carriers.", "Spin–orbit coupling on its heavy atoms can change the masses markedly.", "The moments are held in their order, which a real crystal may have lost at 300 K. Another order, even of nearly the same energy, can halve or double a heavy mass.", "Values are capped at 50 mₑ. A heavier mass is only rough, and the interpolation's noise can make it far too light.", "Coordinates of k are in the reciprocal axes of the conventional cell.", "The remaining notes are on the crystal's structure and ground state.", "In a crystal of molecules, the gap in r²SCAN+rVV10 was typically 35 to 45% narrower than by G₀W₀ in our tests.", "With spin–orbit coupling a gap in r²SCAN+rVV10 is usually too narrow, so it needn't be nearer the real one than the gap without.", "r²SCAN+rVV10 can choose the wrong magnetic order, or give one to a crystal that really has none."], "caution": "Some of these results are doubtful; see the notes after them.", "values": {"electron_mass_mₑ": "over 50", "electron_masses_by_direction_mₑ": {"along b": "over 50", "along a": "over 50", "along c": "over 50"}, "electron_density_of_states_mass_mₑ": 23, "effective_density_of_conduction_states_at_300_K_per_cm3": 2.8e+21, "conduction_bottom_at": "zone-boundary point k = (0, 0, 0.5)", "distance_to_the_next_conduction_band_of_its_spin_eV": 0.0, "distance_to_the_conduction_bottom_of_the_other_spin_eV": 0.67, "hole_mass_mₑ": 5.6, "hole_masses_by_direction_mₑ": {"along a": 2.3, "along b": 13, "along c": "over 50"}, "hole_density_of_states_mass_mₑ": 7.4, "effective_density_of_valence_states_at_300_K_per_cm3": 5.1e+20, "valence_top_at": "zone-boundary point k = (0, 0, 0.5)", "distance_to_the_next_valence_band_of_its_spin_eV": 0.0, "distance_to_the_valence_top_of_the_other_spin_eV": 0.0}, "structure": {"origin_choice": 2, "cell": {"a": 7.796, "b": 11.461, "c": 8.771}, "sites": [["Gd", "2a", 0.25, 0.25, 0.1578], ["O", "2a", 0.25, 0.25, 0.8784], ["O", "4e", 0.25, 0.063, 0.2907], ["O", "4f", 0.0431, 0.25, 0.3659], ["O", "8g", 0.0364, 0.1195, 0.0546], ["H", "4e", 0.25, 0.0532, 0.4013], ["H", "4e", 0.25, 0.1815, 0.8124], ["H", "4e", 0.25, 0.5157, 0.2498], ["H", "8g", 0.03, 0.6822, 0.6177], ["H", "8g", 0.0357, 0.6468, 0.0291], ["H", "8g", 0.0397, 0.5768, 0.8768], ["I", "2b", 0.25, 0.75, 0.2144], ["I", "4e", 0.25, 0.5107, 0.6704]], "relaxed_in": "r²SCAN+rVV10", "starting_structure": "a measured one from the Crystallography Open Database"}, "ground_state": {"method": "r²SCAN+rVV10", "program": "dft", "energy_above_hull_meV_per_atom": 0, "magnetic_order": "ferromagnetic", "kind_of_order_is_decided_in_this_method": false}, "notes_on_the_results": {"notes": ["Electrons, whose edge lies at the zone-boundary point k = (0, 0, 0.5): 1700 mₑ along b, 2800 along a and 4800 along c, with a harmonic mean of 2600. Their density-of-states mass, that of one band with both spins which would hold as many carriers as all their valleys do, is 23.3 mₑ. At the edge's own wavevector, the next band of its spin lies 0.01 eV higher. Among the states within 0.1 eV of the edge, that vertical distance falls to zero. The other spin's edge lies about 0.67 eV higher.", "Holes, whose edge lies at the zone-boundary point k = (0, 0, 0.5): 2.26 mₑ along a, 13.4 along b and 69 along c, with a harmonic mean of 5.64. Their density-of-states mass, that of one band with both spins which would hold as many carriers as all their valleys do, is 7.43 mₑ. At the edge's own wavevector, the next band of its spin lies 0.11 eV lower. Among the states within 0.1 eV of the edge, that vertical distance falls to zero. The other spin's edge lies at about the same level.", "HSE06 puts the conduction bottom at Γ, so the electrons' masses may differ from these.", "The conduction bottom is probably gadolinium's empty 4f level, as it chiefly was in 161 of the 162 similar crystals with such heavy electrons whose edges we analysed. The electrons' masses then depend strongly on where that level falls, and in one repeat a second code's was nearly three times as heavy.", "The remaining notes are on the crystal's structure and ground state.", "The magnetic order is undecided, since the lowest states are too close to rank with confidence. The spins lie 7.5 Å or more apart and hardly couple, so they would be paramagnetic at all but the lowest temperatures.", "The ground state's band edges weren't searched for again with spin–orbit coupling, so its gap with that may be too wide."], "on_the_method": {"known_error": "We have no test on magnets or on crystals of molecules or on bands as narrow as its electrons' and holes', whose masses depend strongly on the functional, and whose real carriers often hop as small polarons."}}, "run_times": {"this_property": ["r²SCAN+rVV10 single point with band energies, 8 runs (62 atoms, 72 k-points, spin-polarised): from 57 s (bands at 1 k-point) to 4.1 min (bands at 112 k-points) on 16 vCPUs, summing to 20 min.", "BoltzTraP2, band interpolation and Boltzmann transport (62 atoms, 42 bands, 242 irreducible k-points): 6 s on 4 vCPUs (AMD EPYC).", "Together these used 5.5 vCPU-hours."]}}